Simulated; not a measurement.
{"formula": "BaSrAg2As2", "space_group": "P-3m1", "property": "orbital make-up of the electronic states", "method": {"name": "r²SCAN+rVV10, with Löwdin's projections of the states", "program": "our DFT code", "known_error": "In our tests on 61 crystals, our DFT code and VASP agreed within 0.05 eV on a centre and 1 point on a share nine times in ten, but another choice of orbitals often changes a share by 10 to 60% of itself, and typically moves a centre by 0.1 eV, or by 0.3 for an early metal's d and 0.7 for a metal's p."}, "notes": ["Our DFT code projects the states on free atoms' orbitals, made orthogonal by Löwdin's method, and our own script averages over energy, so counts and shares are approximate.", "A shell's centre is the mean energy of the middle 80% of its filled states, over all its element's atoms, and its marks are the means around their 10% and 90% points. Its count includes its share of the bonds, so a formally empty shell has one too.", "Energies are from the valence-band top, and states are counted down to −12 eV, or −17 for Ba 5p, As 4s and As 4p. A shell may have gaps between its marks, so its centre is a mean and needn't be a level. Weight in a distant band can pull a mark far out, and the centre too.", "The shares of the highest filled and the lowest empty state are means over any states that are degenerate with them. Those within 0.3 eV can differ, since a flatter band nearby can outweigh that state.", "The rest of the states lies in shells that aren't named, such as most elements' outer s, or in no orbital, as between the atoms. At the lowest empty state it is so large that the named shells are a poor description. Most metals' empty p shells aren't projected on, so their neighbours' counts and shares take in part of that weight.", "The empty d shells of Ba and Sr are projected on for the shares, and not for the counts.", "The d shells of Ba and Sr are wide enough to take in part of the neighbours' states, so their weight in the filled states can be too high.", "These states are calculated without spin–orbit coupling, which would split Ba 5p."], "caution": "The crystal's structure or ground state is in some doubt; see the notes after the results.", "structure": {"cell": {"a": 4.565, "c": 8.581}, "sites": [["Ba", "1a", 0, 0, 0], ["Sr", "1b", 0, 0, 0.5], ["Ag", "2d", "1/3", "2/3", 0.2671], ["As", "2d", "1/3", "2/3", 0.7402]], "relaxed_in": "r²SCAN+rVV10", "starting_structure": "a calculated one from the Open Quantum Materials Database"}, "values": {"filled_shells": {"Ba 5p": {"electrons_per_atom": 6.0, "centre_eV": -13.97, "lower_mark_eV": -14.2, "upper_mark_eV": -13.3}, "Ag 4d": {"electrons_per_atom": 9.9, "centre_eV": -5.32, "lower_mark_eV": -5.8, "upper_mark_eV": -4.3}, "As 4s": {"electrons_per_atom": 1.8, "centre_eV": -10.95, "lower_mark_eV": -11.3, "upper_mark_eV": -7.9}, "As 4p": {"electrons_per_atom": 4.6, "centre_eV": -2.58, "lower_mark_eV": -5.6, "upper_mark_eV": -1.3}}, "shares_within_0.3_eV_of_the_valence_band_top_percent": {"As 4p": 72, "Ag 4d": 15, "Ba 5d": 4, "Sr 4d": 3, "the rest": 6}, "shares_within_0.3_eV_of_the_conduction_band_bottom_percent": {"Ba 5d": 65, "As 4p": 9, "Sr 4d": 6, "Ag 4d": 4, "As 4s": 1, "the rest": 15}, "shares_of_the_highest_filled_state_percent": {"As 4p": 79, "Ag 4d": 15, "the rest": 6}, "shares_of_the_lowest_empty_state_percent": {"As 4s": 41, "Ag 4d": 2, "Sr 4d": 2, "Ba 5d": 1, "the rest": 55}}, "ground_state": {"method": "r²SCAN+rVV10", "program": "our DFT code", "energy_above_hull_meV_per_atom": 0, "magnetic_order": "none"}, "notes_on_the_results": {"notes": ["The highest energy at which Ba 5p holds most of the states is −13.73 eV, and the next band begins 2.15 eV above that.", "The remaining notes are on the crystal's structure and ground state.", "In r²SCAN+rVV10, a gap as narrow as this crystal's is often half the real one, or less."]}, "run_times": {"this_property": ["Our DFT code, r²SCAN+rVV10 single point with density of states, 2 runs (6 atoms, 256 k-points, 1,372-point k-mesh for the density of states): 9 to 11 s each on 16 vCPUs (AMD EPYC).", "Of these, the runs added for the analysis of the shells (methods run: r²SCAN+rVV10) used 2.9 vCPU-minutes.", "Of these, the runs added for the analysis of the band edges (methods run: r²SCAN+rVV10) used 2.4 vCPU-minutes.", "A calculation may also rest on runs that weren't added for it."]}}